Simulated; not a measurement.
{"formula": "Rb2TlBi", "space_group": "P2_1/m", "property": "refractive index and optical absorption", "method": {"name": "r²SCAN+rVV10 by independent particles, moved to HSE06's gap, without excitons, local fields, phonons or spin–orbit coupling", "program": "dft", "known_error": "In our test on PbTe, whose gap spin–orbit coupling nearly closes, this method falsely made it a solar cell of 28% efficiency."}, "notes": ["If p, d or f levels of Tl and Bi form a band edge, spin–orbit coupling mixes them, which can brighten a weak or forbidden transition, though not one that parity forbids, and can shrink the spread between polarisations.", "The onsets share the error of HSE06's gap. In our tests on 56 compounds of Tl, Pb or Bi, HSE06 without spin–orbit coupling missed the measured gap by 0.5 eV on average, and was usually too wide.", "Coordinates of k are in the reciprocal axes of the conventional cell.", "The remaining notes are on the crystal's structure and ground state.", "The ground state's two gaps alone don't show whether spin–orbit coupling has inverted the bands.", "Without spin–orbit coupling, the gap in r²SCAN+rVV10 of a compound of Pb, Bi or Po can be far wider than the real one, as it is in PbTe and Bi₂Te₃.", "With spin–orbit coupling a gap in r²SCAN+rVV10 is usually too narrow, unless the bands are inverted, so it needn't be nearer the real one than the gap without."], "caution": "Some of these results are doubtful; see the notes after them.", "structure": {"cell": {"a": 7.432, "b": 4.839, "c": 10.586, "beta": 109.92}, "sites": [["Rb", "2e", 0.2158, 0.25, 0.428], ["Rb", "2e", 0.7266, 0.25, 0.9256], ["Tl", "2e", 0.6442, 0.25, 0.2837], ["Bi", "2e", 0.1494, 0.25, 0.7839]], "relaxed_in": "r²SCAN+rVV10", "starting_structure": "a guess, made by putting other elements into another crystal's structure, and relaxing or resizing it with learned potentials"}, "values": {"refractive_index_at_long_wavelengths": 3.42, "electronic_permittivity": 11.7, "refractive_index_at_589_nm": 3.13, "refractive_index_at_589_nm_by_polarisation": {"at 41° from c": 1.76, "at 21° from a": 3.34, "along b": 3.93}, "birefringence_at_long_wavelengths": 1.284, "birefringence_at_589_nm": 2.173, "abbe_number": null, "onset_of_direct_absorption_at_1_per_μm_eV": 0.63, "onset_above_band_gap_eV": 0.06, "onset_of_direct_absorption_at_10_per_μm_eV": 1.12, "direct_absorption_at_589_nm_per_μm": 32, "efficiency_of_an_ideal_solar_cell_0.5_μm_thick_by_direct_absorption_percent": 17.2}, "ground_state": {"method": "r²SCAN+rVV10", "program": "dft", "energy_above_hull_meV_per_atom": 0, "magnetic_order": "none"}, "notes_on_the_results": {"notes": ["Spin–orbit coupling takes much of HSE06's gap, so this spectrum, which lacks it, may be far from the real one.", "Every transition is moved up by 0.11 eV, which makes the least direct gap 0.63 eV, as in HSE06. The band gap in HSE06 is 0.57 eV, and without phonons nothing is absorbed between the two.", "The transition across r²SCAN+rVV10's least direct gap, at the zone-boundary point k = (0.5, 0, −0.5), is weak: its Kane energy 2|p|²/m is 0.90 eV, as a mean over polarisations. The first transition at that point whose mean Kane energy is 1 eV or more lies 0.36 eV higher.", "Some polarisation reaches 1 per μm at 0.63 eV, and at 1.05 eV all of them do, a spread of 0.42 eV. The first polarisation lies at 20° from a and the last at 42° from c, 89° apart.", "Up to 8 eV, the mean ε₂, smoothed by 0.1 eV, has peaks of 13 at 1.5 eV, 11 at 2.3 eV and 3.5 at 7.2 eV.", "Light of 589 nm lies above the direct gap, so the index there is the real part of a complex one, which we haven't tested and which can change fast with the wavelength. The mean index doesn't rise from 656 nm to 486, where it is 3.01 and 2.28, so it has no Abbe number.", "Sunlight (AM1.5G) offers 63.6 mA/cm² above the band gap of 0.57 eV, of which a film 500 nm thick on a mirror, with no reflection at its front, absorbs 61.1 by direct transitions. With only the radiative loss of a perfect absorber with that gap, a film's efficiency would be 17.2%.", "Spin–orbit coupling, which is left out, narrows the least direct gap by 0.39 eV, and may move the onsets by as much. A solar cell's efficiency could be far from this one.", "Spin–orbit coupling may invert these bands, which would make this spectrum's edge false."]}, "run_times": {"this_property": ["HSE06 single point with band energies (8 atoms, 50 k-points, bands at 9 k-points): 29 s on 16 vCPUs (Intel Xeon).", "r²SCAN+rVV10 single point with independent-particle optics (8 atoms, 96 k-points, 48-point k-mesh for the optics, 105 bands, k·p interpolation between the k-points): 98 s on 4 vCPUs (AMD EPYC).", "r²SCAN+rVV10 single point with independent-particle optics (8 atoms, 96 k-points, 1 k-point for the optics, 16 empty bands): 41 s on 4 vCPUs (AMD EPYC).", "Together these used 17 vCPU-minutes."]}}